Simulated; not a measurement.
{"material": "amorphous Sb₂₂Ge₁₂S₅₃Se₁₃", "nominal_atomic_percent": {"Ge": 12.0, "S": 53.0, "Sb": 22.0, "Se": 13.0}, "how_its_cells_were_made": "A learned potential (a NEP) cooled 6 melts of about 100 atoms (starting temperature 1200 K) at 0.7 K/ps, under 0.3 GPa, and another, PET-MAD, annealed them. VASP, in r²SCAN+rVV10 without spin, then relaxed each glass's atoms and volume at 0 K. The melts were cooled under a load, which was chosen to bring six trial glasses near their measured densities. So fast a quench leaves more disorder than a real glass has, and the composition may really crystallise or unmix.", "cell": "Number 4 of 6. One cell's values scatter about the glass's.", "atoms_in_the_cell": {"Ge": 12, "S": 53, "Sb": 22, "Se": 13}, "structure": {"method": "A learned potential's quench, last relaxed in r²SCAN+rVV10 by our DFT code.", "cubic_cell_side_angstrom": 14.002, "positions_angstrom": {"Ge": [[12.54, 9.87, 2.54], [10.48, 10.57, 13.89], [7.04, 1.34, 13.81], [3.3, 6.25, 2.99], [2.68, 13.33, 2.55], [3.25, 6.48, 10.27], [9.72, 3.8, 5.91], [2.84, 6.64, 6.56], [13.86, 0.77, 3.52], [4.76, 3.46, 6.65], [10.09, 2.57, 13.31], [1.48, 11.0, 12.47]], "S": [[3.04, 1.34, 3.37], [7.21, 10.43, 11.57], [13.13, 8.53, 8.7], [9.25, 1.94, 11.33], [8.26, 6.88, 1.9], [3.45, 11.85, 4.05], [12.3, 7.33, 5.43], [5.78, 1.99, 5.24], [0.56, 13.03, 12.27], [11.43, 7.99, 2.04], [2.13, 0.59, 9.0], [1.77, 6.1, 4.66], [11.75, 0.78, 9.92], [7.55, 8.52, 8.29], [11.63, 0.6, 3.55], [0.51, 9.44, 3.4], [3.98, 12.94, 0.83], [6.61, 13.89, 2.94], [1.35, 3.49, 12.18], [4.57, 4.93, 11.02], [13.75, 2.99, 8.2], [5.36, 2.22, 0.93], [12.35, 4.71, 10.91], [3.45, 11.08, 11.39], [1.93, 5.8, 8.49], [9.8, 3.0, 7.99], [5.61, 5.64, 0.11], [10.47, 12.39, 12.62], [4.67, 8.05, 9.67], [8.96, 2.6, 4.26], [0.54, 13.23, 2.05], [11.93, 3.88, 5.47], [0.46, 0.18, 5.61], [2.61, 3.07, 6.42], [10.51, 10.55, 9.47], [9.46, 13.28, 7.83], [13.87, 9.82, 11.49], [8.99, 1.52, 0.92], [7.75, 6.86, 11.46], [1.9, 6.24, 1.24], [5.49, 2.69, 8.61], [4.16, 1.54, 11.72], [9.99, 4.76, 13.64], [12.47, 11.12, 0.73], [2.35, 8.81, 6.6], [4.37, 4.34, 3.29], [10.45, 6.58, 8.63], [1.89, 10.0, 0.4], [12.29, 2.19, 13.5], [8.84, 10.65, 1.45], [0.11, 2.87, 2.95], [10.14, 11.37, 7.67], [4.17, 11.56, 7.43]], "Sb": [[12.43, 4.69, 13.39], [6.56, 12.17, 7.74], [12.75, 6.35, 7.67], [11.53, 3.0, 3.13], [5.45, 11.74, 2.59], [9.51, 7.85, 6.8], [9.35, 8.8, 3.05], [11.79, 1.59, 7.44], [6.48, 6.35, 9.38], [6.44, 4.21, 1.94], [8.33, 13.26, 4.54], [8.3, 12.65, 11.35], [13.4, 9.57, 5.61], [6.37, 7.85, 0.79], [13.11, 11.97, 10.54], [3.3, 2.84, 9.71], [8.82, 8.89, 10.66], [3.39, 12.61, 9.45], [3.05, 7.85, 13.79], [13.34, 2.52, 10.53], [2.9, 0.65, 5.72], [1.48, 9.09, 8.99]], "Se": [[2.63, 2.16, 13.19], [8.46, 5.8, 5.57], [7.15, 0.72, 6.54], [6.77, 13.05, 13.4], [5.11, 5.89, 6.45], [4.6, 8.23, 2.81], [5.71, 13.6, 9.91], [10.54, 8.55, 12.68], [1.52, 7.03, 11.79], [7.1, 11.05, 5.14], [7.24, 2.71, 11.87], [11.45, 10.91, 4.37], [0.89, 11.6, 8.44]]}}, "density": {"method": "The volume that VASP's r²SCAN+rVV10 gave after the learned potential's quench.", "known_error": "It was about 4% under the measured density in 32 chalcogenide glasses and films.", "g_per_cm3": 3.8}, "thermal_conductivity": {"method": "Calculated by the harmonic theory of Allen and Feldman, in r²SCAN+rVV10 without spin, by our plane-wave PAW DFT code. That relaxed the cell's atoms again at its volume, to 0.003 eV/Å, and found its force constants by perturbation theory, at 300 eV and Γ. They were interpolated to 4×4×4 wavevectors. The long-ranged forces of the Born charges are left out in this cell, where the filled and empty levels at that k-point, which may be a defect's, lie within 0.5 eV, and the levels there are smeared by 0.05 eV. A mode's diffusivity sums its couplings to the others by the heat flux, and we gave that sum's delta function a Gaussian's standard deviation of 0.5 meV, which is four spacings of the lower half of the modes. The modes have Bose–Einstein statistics, and the structure is frozen at every temperature. Anharmonicity, the long free paths of sound waves, any electrons' heat and a film's interfaces are left out.", "known_error": "It usually reads low, and it failed its check on changes. For about 35 chalcogenide glasses and films at room temperature, it gave a median of about 0.75 of the measured value, and 0.6 to 1.15 for eight in ten. Most bulk selenides read about 0.7, as did Ge₂Sb₂Te₅, the best-measured film, while one laboratory's films and two Te-rich glasses mostly read high. It followed the changes among bulk Ge–Ga–Se glasses, but among like tellurides it did worse than assuming none. Other temperatures are unchecked, and many such glasses soften or crystallise below 600 K.", "at_300_k_w_per_m_k": 0.155, "along_x_y_and_z_at_300_k_w_per_m_k": [0.165, 0.14, 0.16], "by_temperature_w_per_m_k": {"100 K": 0.133, "150 K": 0.145, "200 K": 0.15, "250 K": 0.153, "300 K": 0.155, "400 K": 0.157, "500 K": 0.158, "600 K": 0.158}}, "run_times": ["r²SCAN+rVV10 relaxation, perturbation theory and Allen–Feldman sums in our DFT code (100 atoms): 523 s on 16 vCPUs (AMD EPYC)."]}